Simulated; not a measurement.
{"formula": "PrB6", "space_group": "Pm-3m", "property": "relaxed structure and ground state", "method": {"name": "vdW-DF3-opt2", "program": "VASP 6.6.1", "in_general": "The crystal is relaxed with density functional theory in VASP, a plane-wave PAW code, using vdW-DF3-opt2, a nonlocal van der Waals functional, with spin. DFT starts from a learned potential's guess (PET-MAD or PET-OMat) where that lies near the starting structure, and from the starting structure too where the guess goes far. A few collinear magnetic orders are tried wherever a moment survives, and the relaxation keeps the starting symmetry unless such an order lowers it. All this is at 0 K, for perfectly ordered crystals, without zero-point energy, spin–orbit coupling or a Hubbard U. VASP gives the energies, forces and stresses, and our own optimiser moves the atoms and the cell, with the stress corrected for the finite cutoff.", "caveats": ["Holding 4f in the core can leave false steps in formation energy against La and Lu, which keep it in the valence. We haven't measured them in vdW-DF3-opt2. A frozen 4f shell overstates the lanthanides' contraction. In our r²SCAN tests against measured cells, insulators' volumes were typically 2% too large with Pr or Nd and 1 to 2% too small with Dy to Tm, against 0.5% too large with Y, La or Lu.", "Our PAW files hold the 4f electrons of Pr in the core, as those of a trivalent ion, so its 4f moments and levels are left out unless a method treats that shell by name."]}, "notes": ["Pr is calculated as trivalent, with its 4f electrons held in the core, so their moment and levels are left out.", "Holding 4f in the core can leave false steps in formation energy against La and Lu, which keep it in the valence. We haven't measured them in vdW-DF3-opt2. A frozen 4f shell overstates the lanthanides' contraction. In our r²SCAN tests against measured cells, insulators' volumes were typically 2% too large with Pr or Nd and 1 to 2% too small with Dy to Tm, against 0.5% too large with Y, La or Lu."], "structure": {"cell": {"a": 4.129}, "sites": [["Pr", "1a", 0, 0, 0], ["B", "6f", 0.1995, 0.5, 0.5]], "relaxed_in": "vdW-DF3-opt2", "starting_structure": "a measured one from the Crystallography Open Database", "before_relaxation": {"space_group": "Pm-3m", "cell": {"a": 4.121}, "sites": [["Pr", "1a", 0, 0, 0], ["B", "6f", 0.207, 0.5, 0.5]]}}, "values": {"volume_Å3_per_atom": 10.06, "density_g_per_cm3": 4.85, "formation_energy_eV_per_atom": -0.495, "band_gap_eV": 0.0, "magnetic_order_without_4f_moments": "none"}, "measured": ["Measured at an unlisted temperature: a = 4.121 Å (Wyckoff, The Structure of Crystals, supplement to the second edition, 1935; COD 5910067). Cells that old were often given in kX units, and so may be 0.2% too short. The relaxed volume is 0.6% larger. In the measured cell, the relaxed fractional coordinates put every atom within 0.04 Å of its measured place."], "notes_on_the_results": {"notes": ["Relaxed PrB₆: space group Pm-3m, 7 atoms in the primitive cell, 10.06 Å³ per atom, 4.85 g/cm³", "Neighbours: Pr has 24 B at 3.03 Å. B has 5 B (1 at 1.65 and 4 at 1.75 Å) and 4 Pr at 3.03 Å.", "Formation energy: −0.495 eV per atom, from double hcp Pr (space group P6_3/mmc) and α-rhombohedral B (space group R-3m).", "Magnetism: no moments survive from a start with parallel spins. Pr's 4f moment is left out, since its 4f electrons are held in the core.", "Band gap (vdW-DF3-opt2): none, so it is a metal. The density of states at the Fermi level, averaged over about 0.1 eV, is 0.11 per eV per atom."]}, "run_times": {"this_calculation": ["VASP, vdW-DF3-opt2 single point, 2 runs (7 atoms): 13 s (5×5×5 k-mesh, spin-polarised, light settings) and 22 s (686 k-points) on 16 vCPUs.", "The learned potential PET-OMat, finite-difference Hessian to precondition DFT's relaxation (7 atoms): 12 s on 4 vCPUs (AMD EPYC).", "VASP, vdW-DF3-opt2 relaxation (7 atoms, 7×7×7 k-mesh, 3 steps): 29 s on 16 vCPUs (AMD EPYC).", "VASP, vdW-DF3-opt2 single point with band energies (7 atoms, 686 k-points, bands at 78 k-points): 29 s on 16 vCPUs (Intel Xeon).", "Together these used 26 vCPU-minutes."]}}